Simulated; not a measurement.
{"formula": "YSc3O6", "space_group": "P2_1/m", "property": "point defect", "of": {"defect": "F on O's site", "site": ["O", "2e", 0.1179, 0.25, 0.9559]}, "method": {"name": "r²SCAN supercell at one k-point, searched from several starting structures in PBEsol, corrected for its size, and set against HSE06's band edges", "program": "VASP 6.6.1, with our DFT code for the band edges and the permittivity, and pydefect 0.10.1 for the correction", "known_error": "Twenty donors' levels were 0.15 eV from measured ones on average, but the seven deeper than 0.1 eV were 0.4 off and the worst 1.4; formation energies were 0.5 eV off for Schottky and Frenkel pairs, nearly all in halides, and a like calculation of neutral oxygen vacancies was 0.8 eV off."}, "notes": ["Charges from +1 to −1 were calculated, in a supercell of 80 atoms whose images lie 10.2 Å apart. There, at one mean-value k-point, away from Γ, VASP relaxed ten defect structures with PBEsol, and then, with r²SCAN, the best at each charge that the defect held. A relaxation stops, often at its first step in the second functional, once it is predicted to gain under 4 meV more in the first or 8 meV in the second, and that gain is counted. One that runs out of steps may have up to 50 meV left. The size correction (after Kumagai and Oba) uses a static permittivity of 18 to 22 by axis. Of three sites it is on the one that is lowest at a charge of +1, by 0.02 and 0.24 eV in PBEsol. Its other charges were started only there, and on another site its levels may differ. Of the six sites that O has, only three were calculated.", "The remaining notes are on the crystal's structure and ground state.", "The gap in r²SCAN is typically 20 to 30% too narrow, by our tests."], "caution": "Some of these results are doubtful; see the notes after them.", "structure": {"cell": {"a": 8.65, "b": 3.183, "c": 8.791, "beta": 108.04}, "sites": [["Y", "2e", 0.0567, 0.25, 0.1948], ["Sc", "2e", 0.1676, 0.25, 0.5907], ["Sc", "2e", 0.4519, 0.25, 0.3308], ["Sc", "2e", 0.677, 0.25, 0.0091], ["O", "2e", 0.1179, 0.25, 0.9559], ["O", "2e", 0.3975, 0.25, 0.5584], ["O", "2e", 0.465, 0.25, 0.102], ["O", "2e", 0.7219, 0.25, 0.7703], ["O", "2e", 0.7949, 0.25, 0.2573], ["O", "2e", 0.9243, 0.25, 0.5924]], "relaxed_in": "r²SCAN", "starting_structure": "a calculated one from the Alexandria database"}, "values": {"host_band_gap_eV": 4.27, "stable_charges": [1, 0], "transition_levels": [{"charges": "+1/0", "above_valence_band_eV": 4.23, "below_conduction_band_eV": 0.04, "kind": "shallow donor"}], "formation_energy_with_fermi_level_at_valence_band_top_eV": {"+1": -3.83, "0": 0.41}, "formation_energy_with_fermi_level_in_mid_gap_eV": -1.69, "growth_for_these_energies": {"favours_the_defect": "most", "chemical_potentials_from_elements_at_0_K_eV": {"F": -6.15, "O": -6.43}, "in_equilibrium_with": ["the phases into which the crystal would decompose, in its place", "elemental Sc", "solid Sc₂O₃ from the Materials Project", "solid YOF from the Materials Project"]}}, "ground_state": {"method": "r²SCAN", "program": "our DFT code", "energy_above_hull_meV_per_atom": 42, "magnetic_order": "none"}, "notes_on_the_results": {"notes": ["Aligned by the mean electrostatic potential, HSE06's valence-band top lies 0.70 eV below r²SCAN's, and its conduction-band bottom 0.37 eV above r²SCAN's, whose gap is 3.20 eV with the supercell's settings. Unless it is said below, a deep level stays put while those edges move, so its depth changes by that edge's shift.", "The level (+1/0) is shallow: no deeper state of its electron was found by a search that began in PBEsol, and a hydrogen-like model with a calculated band mass of 1 free-electron masses binds it by roughly 0.036 eV.", "At a charge of +1, it has 3 Y at 2.38 to 2.41 Å, 2 Sc at 2.45 Å and 7 O at 2.69 to 2.86 Å, where O had 3 Y at 2.31 Å, 2 Sc at 2.33 Å and 7 O at 2.74 to 2.88 Å.", "These energies put the crystal 42 meV per atom above its competing phases of other formulas, so it is taken as level with them, which narrows the chemical potentials' range or fixes them.", "At a charge of −1 the extra electrons spread widely from each of the search's usual starting structures that settled in PBEsol, whose conduction band lies too low. So four distorted starting structures were relaxed again at a k-point where that band lies 0.21 eV higher. None gave a settled structure with those electrons localised in the gap. A DX centre isn't ruled out.", "F₂ and O₂ are taken as no richer than at 1000 K and 1 bar, and all else is at 0 K. With the Fermi level less than 3.83 eV above the valence-band top its energy is below zero, so it would form until it had pushed the Fermi level back.", "Only the nearest neighbours are listed, so longer bonds may be left out. HSE06 often makes so wide a gap too narrow, by a few tenths of an eV or, in the widest, by over 2 eV, so levels may lie further from one edge or both than is given, and one just inside the true gap may be missed. The edges' error also passes into the formation energies of charged states, and of those with a shallow or localised carrier."]}, "run_times": {"this_property": ["Our DFT code, r²SCAN single point (20 atoms, 48 k-points): 11 s on 4 vCPUs (Intel Xeon 6975P-C).", "Our DFT code, HSE06 single point (20 atoms, 30 k-points): 38 s on 16 vCPUs (Intel Xeon).", "Our DFT code, r²SCAN single point with band energies (20 atoms, 84 k-points, bands at 4 k-points): 5 s on 16 vCPUs (AMD EPYC).", "Our DFT code, r²SCAN DFPT Γ-point phonons, permittivity and Born charges with their ground state (20 atoms, 48 k-points, further k-points of its own for the field's response): 5 s on one H100 GPU.", "pydefect, finite-size charge corrections, 10 runs: 2 to 4 s each on 4 vCPUs, summing to 31 s.", "Its runs, timed or not, include those on the perfect crystal, and any on an element, but not those behind its hull of competing phases."]}}